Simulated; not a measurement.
{"formula": "Mg3PdCu2", "space_group": "P-3m1", "property": "relaxed structure and formation energy", "method": {"name": "r²SCAN", "program": "dft", "known_error": "On alloys and other crystals with few anions or none in our tests, it missed measured formation enthalpies by 0.05 eV per atom and volumes by 1.5% on average. Its competing phases and elements may have used any of our builds. Put on one zero, their energies agreed within 0.13 meV per atom in nine of ten, but about one magnetic run in fifty ended in another state."}, "notes": ["A learned potential took the relaxation's first steps, and DFT finished it. No distortion of lower symmetry was looked for, except any that an order of spins or orbitals brings, so the crystal may be unstable against one.", "The hull is built from a list of measured and predicted phases of these elements, in the same method. Most of those were relaxed by a learned potential and then loosely by DFT, which in a few left the potential's cell as it was.", "In our tests the cohesive energies of 22 transition metals missed by 0.4 eV per atom on average, and a compound carries its elements' errors in proportion.", "The states at the Fermi level are averaged over about 0.1 eV.", "A label such as Mg1 counts that element's sites, in the structure's order.", "The formation energy is relative to hcp Mg, fcc Pd (ferromagnetic in r²SCAN, unlike the real metal; the moments lower that metal by about 10 meV per Pd atom) and fcc Cu.", "Our list of phases has no other structure of this formula, so none was compared."], "structure": {"cell": {"a": 4.435, "c": 10.847}, "sites": [["Mg", "2c", 0, 0, 0.2491], ["Mg", "2d", "1/3", "2/3", 0.0823], ["Mg", "2d", "1/3", "2/3", 0.5835], ["Pd", "2d", "1/3", "2/3", 0.3328], ["Cu", "1a", 0, 0, 0], ["Cu", "1b", 0, 0, 0.5], ["Cu", "2d", "1/3", "2/3", 0.8338]], "relaxed_in": "r²SCAN", "before_relaxation": {"source": "a calculated one from the Alexandria database", "space_group": "P-3m1", "cell": {"a": 4.477, "c": 10.966}, "sites": [["Mg", "2c", 0, 0, 0.2502], ["Mg", "2d", "1/3", "2/3", 0.0829], ["Mg", "2d", "1/3", "2/3", 0.5829], ["Pd", "2d", "1/3", "2/3", 0.3327], ["Cu", "1a", 0, 0, 0], ["Cu", "1b", 0, 0, 0.5], ["Cu", "2d", "1/3", "2/3", 0.8328]]}}, "values": {"formation_energy_eV_per_atom": -0.281, "energy_above_hull_meV_per_atom": 46, "cohesive_energy_eV_per_atom": 3.12, "band_gap_eV": 0.0, "states_at_fermi_level_per_eV_per_atom": 0.33, "unenhanced_sommerfeld_coefficient_mJ_per_K2_per_mol_of_atoms": 0.77, "density_g_per_cm3": 5.51, "volume_Å3_per_atom": 15.4, "magnetic_order": "none", "dimensions_of_bonding": 3, "is_polar": false, "nearest_neighbours_Å": {"Mg–Cu": 2.7, "Mg–Pd": 2.72}, "neighbours": {"Mg1": "5 Cu (1 at 2.70, 3 at 2.71 and 1 at 2.72 Å), 3 Pd at 2.72 Å and 6 Mg (3 at 3.13 and 3 at 3.14 Å)", "Mg2": "7 Cu (1 at 2.70, 3 at 2.71 and 3 at 2.72 Å), 1 Pd at 2.72 Å and 6 Mg (3 at 3.12 and 3 at 3.13 Å)", "Mg3": "4 Cu at 2.72 Å, 4 Pd at 2.72 Å and 6 Mg at 3.14 Å", "Pd": "8 Mg at 2.72 Å and 6 Cu (3 at 3.13 and 3 at 3.14 Å)", "Cu1": "8 Mg (2 at 2.70 and 6 at 2.71 Å) and 6 Cu at 3.13 Å", "Cu2": "8 Mg at 2.72 Å and 6 Pd at 3.14 Å", "Cu3": "8 Mg (1 at 2.70, 3 at 2.71 and 4 at 2.72 Å), 3 Cu at 3.13 Å and 3 Pd at 3.13 Å"}, "lowest_mixture_of_other_formulas": [{"formula": "MgCu2", "space_group": "Fd-3m", "share_of_atoms": 0.5, "formation_energy_eV_per_atom": -0.126, "structure_is_from": "the Materials Project"}, {"formula": "Mg2Pd", "space_group": "Fd-3m", "share_of_atoms": 0.5, "formation_energy_eV_per_atom": -0.528, "structure_is_from": "the Materials Project"}], "energy_above_that_mixture_meV_per_atom": 46}, "notes_on_the_results": {"notes": ["No lower state came from starting with parallel spins."]}, "run_times": {"relaxation_and_ground_state": ["The learned potential PET-MAD, first guess at the structure, which DFT may not use (12 atoms): 15 s on 4 vCPUs (AMD EPYC).", "r²SCAN single point, 5 runs (12 atoms): from 11 s (75 k-points, spin-polarised) to 23 s (605 k-points) on 4 vCPUs (AMD EPYC), summing to 83 s.", "r²SCAN relaxation, 2 runs (12 atoms, 4 steps): 10 s (243 k-points) and 11 s (605 k-points) on 16 vCPUs (AMD EPYC).", "r²SCAN single point with band energies (12 atoms, 243 k-points, bands at 139 k-points): 11 s on 16 vCPUs (AMD EPYC).", "Together these used 15 vCPU-minutes."]}}